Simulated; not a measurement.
{"formula": "TaFeCoAl", "space_group": "F-43m", "property": "altermagnetism and spin splitting", "method": {"name": "r²SCAN", "program": "dft", "known_error": "Its classing of a given order agreed with a second analysis for all 137 antiferromagnets in our tests, so it is as sure as the calculated order and structure."}, "notes": ["The values leave out spin–orbit coupling.", "The remaining notes are on the crystal's structure and ground state.", "r²SCAN puts the magnetic metals Cr, Fe and Co too low in energy beside many of their compounds, so one that has been made can seem unstable, most of all where that element is among its competing phases.", "r²SCAN can give a metal moments that are too large, or that the real one lacks, and can choose the wrong order."], "caution": "The crystal's structure or ground state is in some doubt; see the notes after the results.", "values": {"is_altermagnet": false, "largest_spin_moment_within_a_sphere_μB": 1.37}, "structure": {"cell": {"a": 5.928}, "sites": [["Ta", "4a", 0, 0, 0], ["Fe", "4c", 0.25, 0.25, 0.25], ["Co", "4d", 0.75, 0.75, 0.75], ["Al", "4b", 0.5, 0.5, 0.5]], "relaxed_in": "r²SCAN", "starting_structure": "a calculated one from the Open Quantum Materials Database"}, "ground_state": {"method": "r²SCAN", "program": "dft", "energy_above_hull_meV_per_atom": 15, "magnetic_order": "antiferromagnetic"}, "notes_on_the_results": {"notes": ["In the calculated order, spins are opposed in 1/3 of the Co–Fe pairs at 2.96 Å and in 2/3 of the Co–Co pairs at 4.19 Å. The real crystal's pattern can be another.", "It isn't an altermagnet, since a translation takes one spin's atoms to the other's, which makes the two spins' bands the same at every k-point. None of the orders that were searched is one.", "The remaining notes are on the crystal's structure and ground state.", "In its magnetic order, a distortion strains the crystal by up to 2.2%, which is averaged out in the structure that is given."]}}